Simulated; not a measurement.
{"formula": "Sr4NiSn8", "space_group": "Pmm2", "property": "Bader charges", "method": {"name": "r²SCAN, with Bader's analysis of the density", "program": "our DFT code", "known_error": "In our tests on over 100 crystals, our DFT code's and VASP's mean charges of an element differed by 0.01 e in the median, and by about 0.3 e at most, in perchlorates, where our DFT code's match a calculation with all the electrons."}, "notes": ["Sites are numbered by element in the order of the structure's list, and are given only where an element's atoms differ by 0.05 e or more.", "A Bader charge is not an oxidation state: in a salt it's usually smaller, and in an alloy it also counts how the atoms share the space.", "Our own script averages the atoms' charges, and gives any maximum of the density on a bond between two like atoms of a non-metal or metalloid to those atoms.", "Electrons between the atoms, as in an electride, count as an atom's unless the density has a maximum there.", "The values leave out spin–orbit coupling."], "values": {"mean_charges_e": {"Sr": 1.32, "Ni": -0.57, "Sn": -0.59}, "charges_of_unlike_sites_e": {"Sr1": 1.26, "Sr2": 1.38, "Sr3": 1.27, "Sr4": 1.38, "Sn1": -0.39, "Sn2": -0.8, "Sn3": -0.86, "Sn4": -0.17, "Sn5": -0.92, "Sn6": -0.18, "Sn7": -0.41, "Sn8": -0.98}, "mean_basin_volumes_Å3": {"Sr": 21.2, "Ni": 17.7, "Sn": 35.2}}, "structure": {"cell": {"a": 4.728, "b": 4.715, "c": 17.238}, "sites": [["Sr", "1a", 0, 0, 0], ["Sr", "1b", 0, 0.5, 0.4883], ["Sr", "1c", 0.5, 0, 0.175], ["Sr", "1d", 0.5, 0.5, 0.7034], ["Ni", "1a", 0, 0, 0.7998], ["Sn", "1a", 0, 0, 0.3289], ["Sn", "1a", 0, 0, 0.6505], ["Sn", "1b", 0, 0.5, 0.2034], ["Sn", "1b", 0, 0.5, 0.8597], ["Sn", "1c", 0.5, 0, 0.5476], ["Sn", "1c", 0.5, 0, 0.8552], ["Sn", "1d", 0.5, 0.5, 0.3255], ["Sn", "1d", 0.5, 0.5, 0.9833]], "relaxed_in": "r²SCAN", "starting_structure": "a calculated one from the Alexandria database"}, "ground_state": {"method": "r²SCAN", "program": "our DFT code", "energy_above_hull_meV_per_atom": 132, "magnetic_order": "none"}, "run_times": {"this_property": ["Our DFT code, r²SCAN single point with Bader charges (13 atoms, 256 k-points): 23 s on 16 vCPUs (AMD EPYC)."]}}